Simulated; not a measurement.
{"formula": "La5Cu", "space_group": "P4/mmm", "property": "relaxed structure and formation energy", "method": {"name": "r²SCAN", "program": "dft", "known_error": "On alloys and other crystals with few anions or none in our tests, it missed measured formation enthalpies by 0.05 eV per atom and volumes by 1.5% on average. Its competing phases and elements may have used any of our builds. Put on one zero, their energies agreed within 0.13 meV per atom in nine of ten, but about one magnetic run in fifty ended in another state."}, "notes": ["A learned potential took the relaxation's first steps, and DFT finished it. No distortion of lower symmetry was looked for, except any that an order of spins or orbitals brings, so the crystal may be unstable against one.", "The hull is built from a list of measured and predicted phases of these elements, in the same method. Most of those were relaxed by a learned potential and then loosely by DFT, which in a few left the potential's cell as it was.", "In our tests the cohesive energies of 22 transition metals missed by 0.4 eV per atom on average, and a compound carries its elements' errors in proportion.", "The states at the Fermi level are averaged over about 0.1 eV.", "A label such as La1 counts that element's sites, in the structure's order.", "The formation energy is relative to double hcp La and fcc Cu.", "Our list of phases has no other structure of this formula, so none was compared.", "r²SCAN can give a metal moments that are too large, or that the real one lacks, and can choose the wrong order."], "structure": {"cell": {"a": 3.758, "c": 14.204}, "sites": [["La", "1a", 0, 0, 0], ["La", "2g", 0, 0, 0.3795], ["La", "2h", 0.5, 0.5, 0.1858], ["Cu", "1d", 0.5, 0.5, 0.5]], "relaxed_in": "r²SCAN", "before_relaxation": {"source": "a calculated one from the Alexandria database", "space_group": "P4/mmm", "cell": {"a": 3.711, "c": 14.167}, "sites": [["La", "1a", 0, 0, 0], ["La", "2g", 0, 0, 0.377], ["La", "2h", 0.5, 0.5, 0.1852], ["Cu", "1d", 0.5, 0.5, 0.5]]}}, "values": {"formation_energy_eV_per_atom": -0.048, "energy_above_hull_meV_per_atom": 10, "cohesive_energy_eV_per_atom": 3.97, "band_gap_eV": 0.0, "states_at_fermi_level_per_eV_per_atom": 1.25, "unenhanced_sommerfeld_coefficient_mJ_per_K2_per_mol_of_atoms": 2.95, "density_g_per_cm3": 6.27, "volume_Å3_per_atom": 33.44, "magnetic_order": "antiferromagnetic", "kind_of_order_is_decided_in_this_method": true, "net_moment_μB_per_formula_unit": 0.0, "dimensions_of_bonding": 3, "is_polar": false, "nearest_neighbours_Å": {"La–Cu": 3.16, "La–La": 3.42}, "neighbours": {"La1": "12 La (8 at 3.75 and 4 at 3.76 Å) [cuboctahedron]", "La2": "4 Cu at 3.16 Å and 9 La (1 at 3.42, 4 at 3.76 and 4 at 3.83 Å)", "La3": "12 La (4 at 3.75, 4 at 3.76 and 4 at 3.83 Å) [cuboctahedron]", "Cu": "8 La at 3.16 Å [cube]"}, "shortest_distances_of_other_pairs_Å": {"Cu–Cu": 3.76}, "energy_above_that_mixture_meV_per_atom": 10}, "notes_on_the_results": {"notes": ["The relaxed crystal is itself among the listed phases, one from Alexandria."]}, "run_times": {"relaxation_and_ground_state": ["The learned potential PET-MAD, first guess at the structure, which DFT may not use (6 atoms): 16 s on 4 vCPUs (AMD EPYC).", "r²SCAN single point, 23 runs: from 10 s (6 atoms, 196 k-points, light settings) to 81 s (6 atoms, 484 k-points, spin-polarised) on 4 vCPUs (AMD EPYC), summing to 16 min.", "r²SCAN single point, 10 runs (12 atoms, spin-polarised, light settings): from 14 s (100 k-points) to 51 s (128 k-points) on 16 vCPUs (AMD EPYC), summing to 5.8 min.", "r²SCAN relaxation, 2 runs (6 atoms, 196 k-points, spin-polarised, 5 steps): 17 to 23 s each on 16 vCPUs (AMD EPYC).", "r²SCAN single point, 2 runs (12 atoms, 100 k-points, spin-polarised, light settings): 29 to 32 s each on 16 vCPUs (AMD EPYC).", "r²SCAN single point with band energies (6 atoms, 484 k-points, bands at 123 k-points, spin-polarised): 28 s on 16 vCPUs (AMD EPYC).", "Together these used 3.2 vCPU-hours."]}}